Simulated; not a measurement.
{"formula": "Bi4Te3S3", "space_group": "R3m", "property": "point defect", "of": {"defect": "S vacancy", "site": ["S", "3a", 0, 0, 0.689]}, "method": {"name": "r²SCAN+rVV10 supercell at one k-point, searched from several starting structures in PBEsol, corrected for its size, and set against HSE06's band edges", "program": "VASP 6.6.1, with our DFT code for the band edges and the permittivity, and pydefect 0.10.1 for the correction", "known_error": "Seven anion vacancies' levels were 0.6 eV from measured ones on average; formation energies were 0.5 eV off for Schottky and Frenkel pairs, nearly all in halides, and a like calculation of neutral oxygen vacancies was 0.8 eV off."}, "notes": ["The remaining notes are on the crystal's structure and ground state.", "Without spin–orbit coupling, the gap in r²SCAN+rVV10 of a compound of Pb, Bi or Po can be far wider than the real one, as it is in PbTe and Bi₂Te₃.", "With spin–orbit coupling a gap in r²SCAN+rVV10 is usually too narrow, so it needn't be nearer the real one than the gap without."], "caution": "Some of these results are doubtful; see the notes after them.", "values": {"host_band_gap_eV": 0.73, "stable_charges": [2, 0], "further_charges_may_be_stable": true, "transition_levels": [{"charges": "+2/0", "above_valence_band_eV": 0.69, "below_conduction_band_eV": 0.04}], "formation_energy_with_fermi_level_at_valence_band_top_eV": {"+2": -0.28, "0": 1.11}, "formation_energy_with_fermi_level_in_mid_gap_eV": 0.45, "growth_for_these_energies": {"favours_the_defect": "most", "chemical_potentials_from_elements_at_0_K_eV": {"S": -0.76}, "in_equilibrium_with": ["the phases into which the crystal would decompose, in its place", "elemental Bi", "solid Bi₂S₃ from the Materials Project"]}, "opposite_growth": {"chemical_potentials_from_elements_at_0_K_eV": {"S": -0.29}, "in_equilibrium_with": ["the phases into which the crystal would decompose, in its place", "elemental Te", "solid Bi₂S₃ from the Materials Project", "solid Bi₂Te₂S from the Materials Project"], "adds_to_formation_energy_eV": 0.47}}, "structure": {"cell": {"a": 4.197, "c": 59.633}, "sites": [["Bi", "3a", 0, 0, 0], ["Bi", "3a", 0, 0, 0.1013], ["Bi", "3a", 0, 0, 0.4937], ["Bi", "3a", 0, 0, 0.6072], ["Te", "3a", 0, 0, 0.1907], ["Te", "3a", 0, 0, 0.4046], ["Te", "3a", 0, 0, 0.9103], ["S", "3a", 0, 0, 0.3038], ["S", "3a", 0, 0, 0.689], ["S", "3a", 0, 0, 0.7979]], "relaxed_in": "r²SCAN+rVV10", "starting_structure": "a calculated one from the Materials Project"}, "ground_state": {"method": "r²SCAN+rVV10", "program": "our DFT code", "energy_above_hull_meV_per_atom": 14, "magnetic_order": "none"}, "notes_on_the_results": {"notes": ["Charges from +2 to 0 were calculated, in a supercell of 70 atoms whose images lie 11.1 Å apart. There, at one mean-value k-point, away from Γ, VASP relaxed ten defect structures with PBEsol, and then, with r²SCAN+rVV10, the best at each charge that the defect held. A relaxation stops, often at its first step in the second functional, once it is predicted to gain under 4 meV more in the first or 8 meV in the second, and that gain is counted. One that runs out of steps may have up to 50 meV left. The size correction (after Kumagai and Oba) uses a static permittivity taken as 16 to 94 by axis. In our DFT code's perturbation theory with r²SCAN a polar vibration is too near zero in frequency to fix the permittivity, and that vibration is taken as real and very soft. Of three sites it is on the one that is lowest at a charge of +2, by 0.17 and 0.59 eV in PBEsol. Its other charges were started only there, and on another site its levels may differ.", "Aligned by the mean electrostatic potential, HSE06's valence-band top lies 0.15 eV below r²SCAN+rVV10's, and its conduction-band bottom 0.04 eV above r²SCAN+rVV10's, whose gap is 0.53 eV with the supercell's settings. Spin–orbit coupling is left out, and may narrow that gap by up to about 1 eV. Unless it is said below, a deep level stays put while those edges move, so its depth changes by that edge's shift.", "The level (+2/0) is where those two charges cross, but the charge +1 may be stable between them, since not every starting structure settled in the search for a distortion that traps its electron. The charge of 0 may not be stable at all, since the state at a charge of +1 may lie lower.", "At a charge of +2, its 3 nearest Bi (at first 2.77 Å away) move about 0.25 Å outwards. At a charge of 0, its 3 nearest Bi (at first 2.77 Å away) move about 0.05 Å inwards.", "These energies put the crystal 14 meV per atom above its competing phases of other formulas, which is within the functional's error, so it is taken as level with them, which narrows the chemical potentials' range or fixes them.", "No run was made at a negative charge, since the search stops where PBEsol shows no level of the defect's own for more electrons, so such a state isn't ruled out. Not every starting structure settled in the search for a distortion that traps an electron at a charge of +2, so a lower state at a charge of +1 may have been missed.", "These further numbers aren't settled. By r²SCAN+rVV10's own states, at +2, +1 and 0, (+2/+1) lies 0.14 eV inside the conduction band. A carrier in a wide orbital is counted from its band edge there, and moves with it from r²SCAN to HSE06. The energy of so spread an electron depends on the cell. At its one k-point, the perfect crystal's lowest empty level lies 0.31 eV above the conduction-band bottom.", "With the Fermi level less than 0.14 eV above the valence-band top its energy is below zero, so it would form until it had pushed the Fermi level back."]}, "run_times": {"this_property": ["Our DFT code, r²SCAN single point, 2 runs (10 atoms): 12 s (49 k-points) and 20 s (169 k-points) on 4 vCPUs (AMD EPYC).", "Our DFT code, r²SCAN single point with band energies, 4 runs (10 atoms, 100 k-points): from 13 s (bands at 7 k-points) to 35 s (bands at 55 k-points) on 4 vCPUs, summing to 88 s.", "Our DFT code, HSE06 single point (10 atoms, 49 k-points): 60 s on 16 vCPUs (AMD EPYC).", "Our DFT code, r²SCAN DFPT Γ-point phonons, permittivity and Born charges with their ground state (10 atoms, 169 k-points, 392-point k-mesh for the density and further k-points of its own for the field's response): 6.1 min on 16 vCPUs (Intel Xeon).", "pydefect, finite-size charge corrections, 8 runs: 2 to 5 s each on 4 vCPUs (AMD EPYC), summing to 28 s.", "Its runs, timed or not, include those on the perfect crystal, and any on an element, but not those behind its hull of competing phases."]}}